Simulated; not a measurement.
{"formula": "Ba2Fe2Si2C", "space_group": "C2/m", "property": "magnetic ordering temperature, exchange couplings and magnons", "method": {"name": "r²SCAN linear response, with a classical Monte Carlo", "program": "The DFT code and UppASD 6.0.2"}, "notes": ["The spins are turned slightly, with all the electrons free to relax, and the energy is mapped on E = −Σ J e·e over pairs of unit vectors, so a positive J favours parallel spins.", "The Curie–Weiss temperature is much rougher than an ordering temperature, and can have the wrong sign where couplings compete.", "A coupling's neighbours are the number of such pairs that an atom of its first site has, on average.", "The remaining notes are on the crystal's structure and ground state.", "r²SCAN puts the magnetic metals Cr, Fe and Co too low in energy beside many of their compounds, so one that has been made can seem unstable, most of all where that element is among its competing phases.", "r²SCAN can give a metal moments that are too large, or that the real one lacks, and can choose the wrong order."], "caution": "Some of these results are doubtful; see the notes after them.", "structure": {"cell": {"a": 11.505, "b": 4.146, "c": 7.723, "beta": 124.62}, "sites": [["Ba", "4i", 0.4435, 0, 0.6866], ["Fe", "4i", 0.1763, 0, 0.0657], ["Si", "4i", 0.2156, 0, 0.8029], ["C", "2a", 0, 0, 0]], "relaxed_in": "r²SCAN", "starting_structure": "a calculated one from the Alexandria database"}, "values": {"neel_temperature_K": 156, "mean_field_temperature_K": 408, "curie_weiss_temperature_K": -296, "model_keeps_the_order": true, "magnon_bandwidth_meV": null, "mean_spins_with_what_they_induce_μB": {"Fe": 1.57}, "chief_couplings": [{"pair": "Fe–Fe", "distance_Å": 3.19, "neighbours": 2, "spins": "opposed", "J_meV": -32.5}, {"pair": "Fe–Fe", "distance_Å": 3.58, "neighbours": 1, "spins": "opposed", "J_meV": -47.8}, {"pair": "Fe–Fe", "distance_Å": 4.15, "neighbours": 2, "spins": "parallel", "J_meV": 5.0}, {"pair": "Fe–Fe", "distance_Å": 5.48, "neighbours": 2, "spins": "opposed", "J_meV": 5.0}, {"pair": "Fe–Fe", "distance_Å": 6.26, "neighbours": 2, "spins": "opposed", "J_meV": -1.8}, {"pair": "Fe–Fe", "distance_Å": 6.67, "neighbours": 2, "spins": "opposed", "J_meV": 8.5}, {"pair": "Fe–Fe", "distance_Å": 8.29, "neighbours": 2, "spins": "parallel", "J_meV": 3.4}]}, "ground_state": {"method": "r²SCAN", "program": "dft", "energy_above_hull_meV_per_atom": 158, "magnetic_order": "antiferromagnetic"}, "notes_on_the_results": {"notes": ["In this calculation it is a metal.", "All of one atom's couplings add up to: Fe +105 meV. In such a sum each counts as positive where it favours this order. The model fades them out between 12 and 24 Å, and each sum is of the faded ones, though the chief couplings are given whole. In the model, parallel spins lie 91 meV per spin above this order, with the structure held.", "Cooled in UppASD, the model ends in a spiral or canted state, 0.26 meV per spin below this order. That gain is only 0.5% of the cooled state's energy. In that state the Fe–Fe pairs at 6.67 Å that are opposed in this order have a mean cosine of −0.80, and the Fe–Fe pairs at 8.29 Å that are parallel in this order have a mean cosine of +0.67. That is so near to this order that it counts as the same.", "Couplings that oppose this order cancel 36% of those that favour it. The Monte Carlo's figure is sensitive to errors in that share.", "Since this order isn't stable in the model, it has no magnons.", "The response is on a k-mesh of 720 points, with a smearing of 0.1 eV.", "A metal's distant couplings converge slowly. In our test on 142 metals of up to 16 atoms, by the force theorem, a k-mesh 1.5 times as fine, with the couplings faded out by 36 Å, changed the mean-field temperature by a median 1%. It changed those stiffnesses and magnon speeds that we would give as values by a median 3%, and one in ten by over 14%, and it reversed the order's stability against small turns in 9 of the metals."]}, "run_times": {"this_property": ["r²SCAN single point (7 atoms, 108 k-points, spin-polarised, light settings): 9 s on 4 vCPUs (AMD EPYC).", "r²SCAN single point with exchange couplings (7 atoms, 720 k-points, spin-polarised): 5.2 min on 16 vCPUs (Intel Xeon).", "UppASD, classical Heisenberg Monte Carlo temperature scan with the model's ground state (2 spins and 774 couplings per cell, supercells of some thousands of spins): 15 min on 2 vCPUs (Intel Xeon).", "Together these used 1.9 vCPU-hours."]}}